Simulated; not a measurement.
{"formula": "CuGaS2", "space_group": "I-42d", "property": "relaxed structure and ground state", "method": {"name": "RPBE", "program": "dft", "in_general": "The crystal is relaxed with density functional theory in a plane-wave PAW code, using RPBE, a GGA functional, with spin. DFT starts from a learned potential's guess (PET-MAD or PET-OMat) where that lies near the starting structure, and from the starting structure too where the guess goes far. A few collinear magnetic orders are tried wherever a moment survives, and the relaxation keeps the starting symmetry unless such an order lowers it. All this is at 0 K, for perfectly ordered crystals, without zero-point energy, spin–orbit coupling, a Hubbard U or long-range dispersion forces."}, "values": {"volume_Å3_per_atom": 19.87, "density_g_per_cm3": 4.12, "formation_energy_eV_per_atom": -0.531, "band_gap_eV": 0.58, "least_direct_gap_eV": 0.58, "magnetic_order": "none"}, "structure": {"cell": {"a": 5.438, "c": 10.749}, "sites": [["Cu", "4a", 0, 0, 0], ["Ga", "4b", 0, 0, 0.5], ["S", "8d", 0.2501, 0.25, 0.125]], "relaxed_in": "RPBE", "starting_structure": "a measured one from the Crystallography Open Database", "before_relaxation": {"space_group": "I-42d", "cell": {"a": 5.347, "c": 10.474}, "sites": [["Cu", "4a", 0, 0, 0], ["Ga", "4b", 0, 0, 0.5], ["S", "8d", 0.2538, 0.25, 0.125]]}}, "measured": ["Measured at an unlisted temperature: a = 5.347 Å and c = 10.474 Å (Abrahams and Bernstein, The Journal of Chemical Physics, 1973; COD 9009886). The relaxed volume is 6.2% larger. In the measured cell, the relaxed fractional coordinates put every atom within 0.02 Å of its measured place."], "notes_on_the_results": {"notes": ["Relaxed CuGaS₂: space group I-42d, 8 atoms in the primitive cell, 19.87 Å³ per atom, 4.12 g/cm³", "Neighbours: Cu has 4 S at 2.35 Å [CuS₄ tetrahedron]. Ga has 4 S at 2.35 Å [GaS₄ tetrahedron]. S has 2 Ga at 2.35 Å and 2 Cu at 2.35 Å. The shortest Cu–Cu distance is 3.82 Å, Cu–Ga 3.82 Å and Ga–Ga 3.82 Å.", "Formation energy: −0.531 eV per atom, from fcc Cu (space group Fm-3m), α-Ga (space group Cmce) and orthorhombic S₈ (space group Fddd).", "Magnetism: no moments survive from a start with parallel spins.", "Band gap (RPBE): 0.58 eV, direct, at Γ."]}, "run_times": {"this_calculation": ["RPBE single point, 3 runs (8 atoms): from 6 s (245 k-points) to 19 s (256 k-points) on 4 vCPUs, summing to 32 s.", "RPBE relaxation (8 atoms, 147 k-points, 7 steps): 25 s on 4 vCPUs (Intel Xeon).", "RPBE single point with band energies, 2 runs (8 atoms, 147 k-points): 4 s (bands at 3 k-points) and 11 s (bands at 90 k-points) on 4 vCPUs.", "Together these used 4.8 vCPU-minutes."]}}